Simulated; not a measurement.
{"formula": "FeSi", "space_group": "P2_13", "property": "the elastic constants, and the bulk, shear and Young's moduli", "method": {"name": "small strains, starting from the crystal as relaxed in vdW-DF3-opt2", "program": "VASP 6.6.1", "run_in": "vdW-DF3-opt2", "as_run": ["VASP strained the relaxed crystal, in vdW-DF3-opt2."], "in_general": "The cell is strained slightly along each independent direction, its atoms are relaxed, and the elastic constants are read from the stresses, in the ground state's own method and magnetic order. The moduli are Hill's means for a dense polycrystal at 0 K. They say how a perfect crystal gives at first, and nothing of when it yields or breaks. Our DFT code, VASP or ABINIT gives the forces and stresses, and our own scripts fit the constants to them. Outside our DFT code they also relax the atoms, and they correct VASP's stress for its cutoff."}, "notes": ["VASP strained the relaxed crystal, in vdW-DF3-opt2."], "values": {"bulk_modulus_in_GPa": 222, "shear_modulus_in_GPa": 144, "Young's_modulus_in_GPa": 355}, "structure": {"cell": {"a": 4.431}, "sites": [["Fe", "4a", 0.1142, 0.1142, 0.1142], ["Si", "4a", 0.4095, 0.4095, 0.4095]], "relaxed_in": "vdW-DF3-opt2", "starting_structure": "a calculated one from the Materials Project"}, "notes_on_the_results": {"notes": ["Elastic constants in GPa (atoms relaxed under strains of about 1%): C₁₁ = 390, C₁₂ = 138, C₄₄ = 158.", "A polycrystal, by Hill's mean: bulk modulus 222 GPa, shear modulus 144 GPa, Young's modulus 355 GPa, Poisson's ratio 0.23."]}, "run_times": {"this_calculation": ["The learned potential PET-OMat, finite-difference Hessian to precondition DFT's relaxation, 2 runs (8 atoms): 14 to 15 s each on 4 vCPUs (AMD EPYC).", "VASP, vdW-DF3-opt2 relaxation in a fixed cell for the elastic constants, 2 runs (8 atoms, 15×15×15 k-mesh, 3 steps): 27 to 28 min each on 16 vCPUs (AMD EPYC).", "Together these used 15 vCPU-hours."]}}